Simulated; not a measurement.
{"formula": "LaPdPt", "space_group": "Cmcm", "property": "orbital make-up of the electronic states", "method": {"name": "r²SCAN, with Löwdin's projections of the states", "program": "our DFT code", "known_error": "In our tests on 61 crystals, our DFT code and VASP agreed within 0.05 eV on a centre and 1 point on a share nine times in ten, but another choice of orbitals often changes a share by 10 to 60% of itself, and typically moves a centre by 0.1 eV, or by 0.3 for an early metal's d and 0.7 for a metal's p."}, "notes": ["Our DFT code projects the states on free atoms' orbitals, made orthogonal by Löwdin's method, and our own script averages over energy, so counts and shares are approximate.", "A shell's centre is the mean energy of the middle 80% of its filled states, over all its element's atoms, and its marks are the means around their 10% and 90% points. Its count includes its share of the bonds, so a formally empty shell has one too.", "Energies are from the Fermi level, and states are counted down to −12 eV, or −17 for La 5d. A shell may have gaps between its marks, so its centre is a mean and needn't be a level. Weight in a distant band can pull a mark far out, and the centre too.", "Densities of states are of both spins, and are converged to about 5%, except beside narrow peaks and in dips. Those at the Fermi level are averaged over about 0.1 eV, so beside a steep edge they take in its tail.", "The rest of the states lies in shells that aren't named, such as most elements' outer s, or in no orbital, as between the atoms. Most metals' empty p shells aren't projected on, so their neighbours' counts and shares take in part of that weight.", "The d shell of La is wide enough to take in part of the neighbours' states, so its weight in the filled states and at the Fermi level can be too high.", "The f shell of La is empty in the free atom, so its count is mixed in from other states, and its weight in the filled states and at the Fermi level depends much on the projection.", "These states are calculated without spin–orbit coupling, which would split Pt 5d."], "values": {"filled_shells": {"La 5d": {"electrons_per_atom": 2.0, "centre_eV": -2.94, "lower_mark_eV": -5.1, "upper_mark_eV": -0.5}, "La 4f": {"electrons_per_atom": 0.2, "centre_eV": -2.55, "lower_mark_eV": -4.4, "upper_mark_eV": -0.6}, "Pd 4d": {"electrons_per_atom": 9.2, "centre_eV": -3.33, "lower_mark_eV": -4.7, "upper_mark_eV": -1.9}, "Pt 5d": {"electrons_per_atom": 9.0, "centre_eV": -3.02, "lower_mark_eV": -4.7, "upper_mark_eV": -1.5}}, "states_at_the_fermi_level_per_eV_per_atom": 0.31, "mean_states_per_eV_per_atom_in_ranges_from_the_fermi_level": {"−1.5 to 0 eV": 0.46, "−0.3 to 0 eV": 0.34, "0 to 0.3 eV": 0.35, "0 to 1.5 eV": 0.63}, "shares_at_the_fermi_level_percent": {"La 5d": 44, "Pt 5d": 12, "Pd 4d": 7, "La 4f": 4, "the rest": 32}, "states_at_the_fermi_level_per_eV_per_atom_of_its_element": {"La 5d": 0.41, "La 4f": 0.041, "Pd 4d": 0.07, "Pt 5d": 0.12}}, "structure": {"cell": {"a": 4.38, "b": 9.955, "c": 5.782}, "sites": [["La", "4c", 0, 0.3167, 0.25], ["Pd", "4c", 0, 0.6034, 0.25], ["Pt", "4a", 0, 0, 0]], "relaxed_in": "r²SCAN", "starting_structure": "a calculated one from the Alexandria database"}, "ground_state": {"method": "r²SCAN", "program": "our DFT code", "energy_above_hull_meV_per_atom": 49, "magnetic_order": "none"}, "notes_on_the_results": {"notes": ["Within 1.5 eV of the Fermi level the density of states, per eV and atom and averaged over about 0.1 eV, is highest (1.01) at the lower end of that range. Within 1.5 eV of the Fermi level it is lowest (0.31) at +0.05 eV."]}, "run_times": {"this_property": ["Our DFT code, r²SCAN single point with density of states (6 atoms, 486 k-points, 3,072-point k-mesh for the density of states): 35 s on 16 vCPUs (Intel Xeon)."]}}